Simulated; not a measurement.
{"formula": "C13H9MnNO5", "space_group": "Imma", "property": "band gap and magnetic moments under pressure", "method": {"name": "r²SCAN+rVV10, from cells of slightly less and more volume with the shape and atoms relaxed, at 0 K", "program": "dft", "known_error": "In our tests of r²SCAN on nine mostly stiff crystals without moments, the gap's dE/d ln V was on average 1.0 eV from the measured one and its dE/dP 7 meV per GPa, though a soft crystal's error per GPa can be many times that, and those tests say nothing of a magnet's slopes."}, "notes": ["The remaining notes are on the crystal's structure and ground state.", "Without a U, the gap in r²SCAN+rVV10 of a compound with moments on an open d shell can be several times too narrow.", "r²SCAN+rVV10 can choose the wrong magnetic order, or give one to a crystal that really has none."], "caution": "Some of these results are doubtful; see the notes after them.", "values": {"gap_slope_with_pressure_meV_per_GPa": -89.7, "gap_slope_with_log_volume_eV": 1.93, "least_direct_gap_slope_with_log_volume_eV": 1.74, "log_moment_slope_with_log_volume": 0.1, "hydrostatic_bulk_modulus_GPa": 21.5}, "structure": {"cell": {"a": 7.184, "b": 19.56, "c": 9.202}, "sites": [["N", "4e", 0, 0.25, 0.5176], ["H", "4e", 0, 0.25, 0.9331], ["H", "8h", 0, 0.1455, 0.5191], ["H", "8h", 0, 0.14, 0.7937], ["H", "16j", 0.2033, 0.0605, 0.455], ["Mn", "4c", 0.25, 0.25, 0.25], ["C", "4e", 0, 0.25, 0.8157], ["C", "8h", 0, 0.0678, 0.0483], ["C", "8h", 0, 0.1413, 0.0957], ["C", "8h", 0, 0.1897, 0.5889], ["C", "8h", 0, 0.1889, 0.7385], ["C", "16j", 0.1677, 0.0335, 0.0242], ["O", "4e", 0, 0.25, 0.3736], ["O", "16j", 0.156, 0.1699, 0.1118]], "relaxed_in": "r²SCAN+rVV10", "starting_structure": "a measured one from the Crystallography Open Database"}, "ground_state": {"method": "r²SCAN+rVV10", "program": "dft", "energy_above_hull_meV_per_atom": 252, "band_gap_eV": 1.47, "magnetic_order": "antiferromagnetic"}, "notes_on_the_results": {"notes": ["With 2% less and more volume (steps of 0.02 in ln V), and the shape and atoms relaxed, in the same magnetic order, the pressure changes by +0.46 and −0.40 GPa, which is a bulk modulus of 21.5 GPa. Each 1% of volume changes a by 0.61%, b by −0.04% and c by 0.44%.", "The r²SCAN+rVV10 gap changes by −40 meV when squeezed and by +37 meV when stretched, so dE/d ln V is 1.93 eV and dE/dP is −89.7 meV per GPa.", "The least direct gap changes by −36 meV when squeezed and by +34 meV when stretched, so its dE/d ln V is 1.74 eV and its dE/dP is −81.1 meV per GPa.", "The integral of the spin density's size, which is 0.17 μB per atom, changes by −0.21% when squeezed and by +0.18% when stretched, so d ln m/d ln V is 0.10.", "Its elastic constants didn't settle whether the structure is mechanically stable, and these results are for it with its symmetry kept."]}, "run_times": {"this_property": ["r²SCAN+rVV10 relaxation in a fixed cell, 8 runs (58 atoms, 64 k-points, spin-polarised): from 41 s (1 step) to 1.9 min (6 steps) on 16 vCPUs (AMD EPYC), summing to 11 min.", "r²SCAN+rVV10 single point with band energies, 3 runs (58 atoms, 64 k-points, spin-polarised): from 40 s (bands at 26 k-points) to 51 s (bands at 28 k-points) on 16 vCPUs (AMD EPYC), summing to 2.3 min.", "Together these used 3.6 vCPU-hours."]}}